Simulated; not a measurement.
{"formula": "CrTi2Se4", "space_group": "C2/m", "property": "relaxed structure and formation energy", "method": {"name": "r²SCAN", "program": "dft", "known_error": "On magnetic metals in our tests, it missed measured formation enthalpies by 0.08 eV per atom and volumes by 2% on average. Its competing phases and elements may have used one too. Put on one zero, their energies agreed within 0.13 meV per atom in nine of ten, but about one magnetic run in fifty ended in another state."}, "notes": ["A learned potential took the relaxation's first steps, and DFT finished it. No distortion of lower symmetry was looked for, except any that an order of spins or orbitals brings, so the crystal may be unstable against one.", "The hull is built from a list of measured and predicted phases of these elements, in the same method. Most of those were relaxed by a learned potential and then loosely by DFT, which in a few left the potential's cell as it was.", "In our tests the cohesive energies of 22 transition metals missed by 0.4 eV per atom on average, and a compound carries its elements' errors in proportion.", "A label such as Se1 counts that element's sites, in the structure's order.", "Our list of phases has no other structure of this formula, so none was compared.", "The relaxed crystal is itself among the listed phases, one from the Materials Project.", "Without a U, r²SCAN can turn an insulating sulfide or selenide with moments into a metal, as r²SCAN did GaV₄S₈ in our tests, though most such metals had no gap in HSE06 either.", "r²SCAN can give a metal moments that are too large, or that the real one lacks, and can choose the wrong order."], "caution": "Some of these results are doubtful; see the notes after them.", "values": {"formation_energy_eV_per_atom": -1.19, "energy_above_hull_meV_per_atom": 0, "cohesive_energy_eV_per_atom": 4.47, "band_gap_eV": 0.0, "states_at_fermi_level_per_eV_per_atom": 0.24, "unenhanced_sommerfeld_coefficient_mJ_per_K2_per_mol_of_atoms": 0.57, "density_g_per_cm3": 5.41, "volume_Å3_per_atom": 20.34, "magnetic_order": "ferromagnetic", "kind_of_order_is_decided_in_this_method": true, "net_moment_μB_per_formula_unit": 5.99, "dimensions_of_bonding": 3, "is_polar": false, "nearest_neighbours_Å": {"Ti–Se": 2.53, "Cr–Se": 2.61}, "neighbours": {"Cr": "6 Se (4 at 2.61 and 2 at 2.66 Å) and 2 Ti at 3.18 Å [CrSe₆ octahedron]", "Ti": "6 Se at 2.53 to 2.73 Å, 1 Cr at 3.18 Å and 2 Ti at 3.28 Å [TiSe₆ octahedron, angles 80 to 100°]", "Se1": "3 Ti (2 at 2.53 and 1 at 2.55 Å) and 1 Cr at 2.66 Å", "Se2": "2 Cr at 2.61 Å and 3 Ti (2 at 2.70 and 1 at 2.73 Å)"}, "shortest_distances_of_other_pairs_Å": {"Cr–Cr": 3.61}, "lowest_mixture_of_other_formulas": [{"formula": "Ti3Se4", "space_group": "P6_3/m", "share_of_atoms": 0.667, "formation_energy_eV_per_atom": -1.366, "structure_is_from": "the Materials Project"}, {"formula": "Cr3Se4", "space_group": "C2/m", "share_of_atoms": 0.333, "formation_energy_eV_per_atom": -0.826, "structure_is_from": "the Materials Project"}], "energy_above_that_mixture_meV_per_atom": -4}, "structure": {"cell": {"a": 13.482, "b": 3.613, "c": 6.483, "beta": 115.59}, "sites": [["Cr", "2a", 0, 0, 0], ["Ti", "4i", 0.259, 0, 0.2977], ["Se", "4i", 0.1144, 0, 0.4526], ["Se", "4i", 0.3643, 0, 0.0195]], "relaxed_in": "r²SCAN", "before_relaxation": {"source": "a calculated one from the Materials Project", "space_group": "C2/m", "cell": {"a": 13.515, "b": 3.582, "c": 6.395, "beta": 116.02}, "sites": [["Cr", "2a", 0, 0, 0], ["Ti", "4i", 0.2557, 0, 0.292], ["Se", "4i", 0.1149, 0, 0.4519], ["Se", "4i", 0.366, 0, 0.026]]}}, "notes_on_the_results": {"notes": ["The states at the Fermi level are averaged over about 0.1 eV. Its bands overlap so little that this average may be what gives it most of them, so they and the Sommerfeld coefficient are only rough.", "Through its 6 Se, Cr shares faces with 2 Ti, edges with 2 Cr, and corners with 12 Ti. Through its 6 Se, Ti shares a face with 1 Cr, edges with 6 Ti, and corners with 6 Cr.", "The formation energy is relative to antiferromagnetic bcc Cr, ω-Ti (lower in r²SCAN than its usual form) and trigonal Se.", "It has no gap, as the valence and conduction bands overlap, by at least 0.17 eV."]}, "run_times": {"relaxation_and_ground_state": ["r²SCAN single point (7 atoms, 64 k-points, spin-polarised): 21 s on 4 vCPUs (AMD EPYC).", "r²SCAN single point (28 atoms, 120 k-points, spin-polarised, light settings): 30 min on 32 vCPUs (Intel Xeon).", "r²SCAN relaxation (7 atoms, 288 k-points, spin-polarised, 10 steps): 2.5 min on 16 vCPUs (AMD EPYC).", "r²SCAN single point, 18 runs (spin-polarised): from 11 s (7 atoms, 384 k-points, light settings) to 82 s (28 atoms, 168 k-points) on 16 vCPUs, summing to 6.9 min.", "r²SCAN relaxation, 4 runs (spin-polarised): from 29 s (14 atoms, 180 k-points, 6 steps) to 2.3 min (28 atoms, 80 k-points, 6 steps) on 16 vCPUs (AMD EPYC), summing to 4.0 min.", "r²SCAN single point with band energies, 5 runs (7 atoms, 648 k-points, spin-polarised): from 18 s (bands at 10 k-points) to 36 s (bands at 414 k-points) on 16 vCPUs (AMD EPYC), summing to 2.1 min.", "Together these used 20 vCPU-hours."]}}